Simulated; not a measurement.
{"formula": "YAgOS", "space_group": "R-3m", "property": "band gap", "method": {"name": "HSE06, without phonons or spin–orbit coupling, but for the values that name the coupling", "program": "dft", "known_error": "In our tests on 80 compounds of Cu or Ag, HSE06 missed the measured gap by 0.35 eV on average, and was usually too narrow."}, "structure": {"cell": {"a": 3.907, "c": 31.575}, "sites": [["Ag", "6c", 0, 0, 0.1931], ["Y", "6c", 0, 0, 0.3775], ["O", "6c", 0, 0, 0.3067], ["S", "6c", 0, 0, 0.1013]], "relaxed_in": "r²SCAN", "starting_structure": "a calculated one from the Alexandria database"}, "values": {"band_gap_eV": 2.08, "gap_type": "direct", "valence_top_at": "Γ", "conduction_bottom_at": "Γ", "least_direct_gap_eV": 2.08, "band_gap_with_spin_orbit_eV": 2.05}, "ground_state": {"method": "r²SCAN", "program": "dft", "energy_above_hull_meV_per_atom": 69, "band_gap_eV": 1.4, "magnetic_order": "none"}, "notes_on_the_results": {"notes": ["The gap with spin–orbit coupling is HSE06's, less the 0.03 eV that the coupling takes from the gap in r²SCAN on this structure."]}, "run_times": {"this_property": ["HSE06 single point with band energies (8 atoms, 98 k-points, bands at 2 k-points): 18 s on 16 vCPUs (Intel Xeon).", "r²SCAN+SOC single point with band energies (8 atoms, 100 k-points, with a search for the band edges over many further k-points): 9 s on 16 vCPUs (Intel Xeon).", "Together these used 7.2 vCPU-minutes.", "Of these, the runs added for a study of the band edges with spin–orbit coupling (methods run: r²SCAN+SOC) used 2.4 vCPU-minutes.", "A calculation may also rest on runs that weren't added for it."]}}